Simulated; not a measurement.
{"step": "WCl6* → WCl5* + Cl*", "covered_by": "W*, 23 in the cell, or 18.5 a nm²", "face": "tetragonal WSi₂(112)", "about": "Part of a network of reactions for the thermal atomic layer deposition of WSi2 on itself. The slab was cut from the crystal at rev-vdW-DF2's lattice (a = 3.226, c = 7.858 Å), and is 8.4 Å thick, with its lowest 57% of atoms held and Si outermost. In rev-vdW-DF2 it had the lowest surface energy of 19 endings of 9 low-index faces that aren't polar, each in its smallest cell, at chemical potentials midway between those of the film's equilibria with its two neighbouring solids. In rev-vdW-DF2's tests of this slab with Cl, CO and an adatom, a finer k-mesh than the energies' moved an energy of adsorption by up to 0.005 eV (0.3%), a wider cell (where the site was the same) by 0.04 eV (2.4%), and more held layers by 0.09 eV (5.5%), where the percentages are of those energies' mean size. Its outer atoms shift off their symmetric places, in patterns that lie within 0.02 eV a cell of one another. The film is taken to be this form of the crystal, though it may grow in another, or be amorphous.", "method": "Plane-wave PAW DFT in our DFT code. rev-vdW-DF2 made the structures and vibrations, from starts that learned potentials proposed, and r²SCAN+rVV10, optB88-vdW and RPBE are single points on those structures. optB88-vdW is close kin to rev-vdW-DF2, so their agreement shows little. RPBE has no dispersion, so it binds large fragments too weakly, to the slab and to each other. A star marks what is adsorbed. Energies are electronic, with no zero-point energy unless they say so. PET-MAD ran with D3 dispersion. The slab is W24Si60, with its lowest 48 atoms held, in a cell of 1.24 nm² by 30 Å, with a dipole correction. Its k-mesh is 2×2 shifted for structures and 3×3 for energies, which are extrapolated from a Gaussian smearing of 0.2 eV. Each energy had a search for lower electronic states. rev-vdW-DF2's also tested for a magnet, and the other methods have spin only where it found one. In a bond or a structure the slab's atoms are marked (s) and the layer's (l), and z is from the slab's highest atom under the layer alone. Atoms count as bonded within 1.22 times the sum of their covalent radii plus 0.1 Å, and hollows of different stacking aren't told apart. Wavenumbers are with the slab held still, so by the reduced mass the stretch of a bond to one of its atoms is too low, by up to about half where that atom is much the lighter. The layer is held still too, so the stretch of a heavy atom's bond to one of its light atoms can be several times too low. The layer serves as the surface. Its atoms stay near their places in the lowest arrangement found in which all touch the slab, and none of the slab's moves by over about 1.8 Å. Each energy is taken against that layer alone. Whatever the equation names is added to the whole layer. Whether such a layer would form, or last at a process's temperature, isn't tested here. Each reactant and product is at its lowest found, in a cell of its own with the whole layer.", "the_layer_alone_in_rev-vdW-DF2": {"copies_by_their_bonds": {"W to 1 Si": 8, "W to 5 Si and 2 W": 5, "W to 2 Si": 4, "W to 3 Si and 1 W": 3, "W to 2 Si and 1 W": 2, "W to 5 Si and 1 W": 1}, "contacts_of_bonding_length_between_copies": {"W–W": 73}}, "search": "The learned potential PET-MAD began 18 scans and 40 guesses with the bonds half made, and refined the lowest. DFT tried 2 of its lowest paths, and a lower one may exist. Moves between sites are taken to be faster than the step.", "known_errors": ["Against 15 barriers of small molecules on Ru, Rh, Ir and NiAl, derived from measurements (three are those of functionals that match molecular beams, one of them RPBE), the mean absolute error was 0.41 eV (46% of the mean size) in rev-vdW-DF2, 0.50 (55%) in r²SCAN+rVV10, 0.35 (39%) in optB88-vdW and 0.16 (18%) in RPBE. On average rev-vdW-DF2 put the 7 from the gas 0.56 eV (77%) too low, the 5 splittings on the surface 0.29 eV (31%) too low and the 3 recombinations 0.28 eV (22%) too high. In rev-vdW-DF2, 29 differences between them of over 0.2 eV (0.87 on average) were 58% off, and 86% had the right sign. So rev-vdW-DF2 missed our pass mark (0.2 eV and 25%, with differences under 50% off and 85% right in sign). RPBE met it. Trends between faces are barely tested. No measured case had a halogen, a precursor or a large ligand, or was on Mo or a silicide.", "In all 26 whole reactions that were checked against tabulated enthalpies (of metal halides, carbonyls and RuO₄), all four methods put the way from the gaseous precursor to the film too far uphill, by a mean 1.6 to 1.9 eV a molecule (47% to 57% of the mean size). Their spread doesn't show this error, and how it's shared among the steps is unknown.", "That check is of clean faces. Among spectators only two values were checked, water's binding among O on Ru and CO's barrier to burning among O on Rh (with 0.44 of a layer, against the measured 0.5), and the mean absolute error was 0.18 eV (20% of the mean size) in rev-vdW-DF2, 0.33 (37%) in r²SCAN+rVV10, 0.18 (21%) in optB88-vdW and 0.27 (30%) in RPBE. These are too few for a pass.", "A lower arrangement may exist. A fragment that is no step's reactant has seldom had such a start.", "Of 161 random states and tops on covered faces, a search twice as long from another seed found one lower by over 0.1 eV for 29 (18%), by 1.12 eV at most, and only a higher one for 25. It found one for 1 of the 2 that had none.", "In 14 random cases with no spin in the narrower cells, VASP's r²SCAN+rVV10 gave the saddles' heights over their two ends within 0.008 eV of this program's on average (1.0% of their mean size), and 0.04 eV at worst."], "outcome": "On the lowest proposed path DFT couldn't converge this step's saddle, so the barrier is only an estimate, which may be too high or too low. The top is no stationary point: DFT relaxed it with its reacting coordinates held where PET-MAD's path was highest, and with springs on any other bond within the adsorbate that was about to part. ", "top_above_the_free_molecule_eV": {"clean": {"rev-vdW-DF2": -2.24, "r²SCAN+rVV10": -2.82, "optB88-vdW": -2.4, "RPBE": -1.34}}, "top_above_the_products_eV": {"clean": {"rev-vdW-DF2": 1.63, "r²SCAN+rVV10": 1.65, "optB88-vdW": 1.47, "RPBE": 1.05}}, "reaction_energy_eV": {"covered": {"rev-vdW-DF2": -4.81, "r²SCAN+rVV10": -4.95, "optB88-vdW": -4.52, "RPBE": -4.19, "range": "0.76 eV, 16% of their mean size (0.43 eV without RPBE)", "signs": "agree"}}, "in_rev-vdW-DF2": {"apart": {"WCl6*": "W to 1 W; Cl to 1 W (×3); Cl to 2 W", "WCl5*": "W to 4 W; Cl to 2 W (×4)", "Cl*": "Cl to 2 W"}, "at_the_top": {"bonds_to_the_slab_Å": {"W1–W(l)": [3.09], "Cl2–W(l)": [2.37], "Cl4–W(l)": [2.33], "Cl5–W(l)": [2.38], "Cl7–W(l)": [2.42, 2.59]}, "own_bonds_Å": {"W1–Cl2": 2.75, "W1–Cl3": 2.33, "W1–Cl4": 2.69, "W1–Cl5": 2.47, "W1–Cl6": 2.35, "W1–Cl7": 2.49}, "bader_charge_e": -1.58, "bader_charges_e": {"W1": 1.55, "Cl2": -0.55, "Cl3": -0.46, "Cl4": -0.55, "Cl5": -0.54, "Cl6": -0.47, "Cl7": -0.57}, "work_function_eV": {"the_layer_alone": 4.53, "with_it": 5.53}, "moment_of_the_cell_μB": 1.51, "wavenumbers_cm-1": "36i 31 45 52 71 80 95 114 128 135 150 164 192 208 219 270 278 285 310 329 343"}}, "notes": ["WCl6* is taken as it lands from the gas, with no full bond from its W to the slab. A form with one may be much lower, and may be the one in which it lands on another face.", "The two faces' tops are bound in unlike ways, so their difference includes a change of path."], "doubts": ["Some of these results are doubtful; see the notes after them."], "notes_on_the_results": {"doubts": ["In rev-vdW-DF2 3 of 5 starts of WCl6* didn't stay as they were. The lowest of those became WCl2* + 4 Cl*, 6.49 eV below the given state, which may be short-lived.", "On PET-MAD 49 of 112 starts of WCl6* broke up, so it may split as it lands. Its state is only the lowest that stayed whole.", "In rev-vdW-DF2 2 of 5 starts of WCl5* didn't stay as they were. The lowest of those became WCl* + 4 Cl*, 2.68 eV below the given state, which may be short-lived.", "On PET-MAD 85 of 112 starts of WCl5* broke up, so it may split as it lands. Its state is only the lowest that stayed whole.", "The layer itself may not last. In rev-vdW-DF2 a structure of it in which a copy rose out of contact with the slab lay 0.14 eV lower, and was set aside."]}, "run_times": ["a search for a fragment's layers with the learned potential PET-MAD (112 atoms): 5,081 s on 16 vCPUs (AMD EPYC).", "anneals by molecular dynamics, and relaxations with a learned potential, and not DFT (107 atoms): 39 s on one shared H100.", "relaxations with a learned potential, and not DFT (107 atoms): 2 s on one shared H100.", "rev-vdW-DF2 relaxation of a slab in our DFT code, 5 runs (107 atoms): 94 to 256 s each on 16 vCPUs (AMD EPYC).", "rev-vdW-DF2 single point on a slab in our DFT code, with a search for lower electronic states, 3 runs (107 atoms): 38 to 632 s each on 16 vCPUs (AMD EPYC).", "a search for a fragment's poses with the learned potential PET-MAD (114 atoms): 2,123 s on 16 vCPUs (AMD EPYC).", "a search for a step's saddles with the learned potential PET-MAD (114 atoms): 3,076 s on 16 vCPUs (Intel Xeon).", "rev-vdW-DF2 search for a saddle and its ends in our DFT code, with the learned potential PET-MAD choosing the steps (114 atoms): 16,085 s on 16 vCPUs (Intel Xeon).", "r²SCAN+rVV10 single point on a slab in our DFT code, with a search for lower electronic states (107 atoms): 255 s on 16 vCPUs (AMD EPYC).", "optB88-vdW single point on a slab in our DFT code, with a search for lower electronic states (107 atoms): 81 s on 16 vCPUs (AMD EPYC).", "RPBE single point on a slab in our DFT code, with a search for lower electronic states (107 atoms): 72 s on 16 vCPUs (AMD EPYC).", "rev-vdW-DF2 single point on a slab in our DFT code, with a search for lower electronic states (114 atoms): 246 s on 32 vCPUs (AMD EPYC).", "r²SCAN+rVV10 single point on a slab in our DFT code, with a search for lower electronic states (114 atoms): 1,394 s on 32 vCPUs (Intel Xeon).", "optB88-vdW single point on a slab in our DFT code, with a search for lower electronic states (114 atoms): 142 s on 32 vCPUs (AMD EPYC).", "RPBE single point on a slab in our DFT code, with a search for lower electronic states (114 atoms): 140 s on 32 vCPUs (AMD EPYC).", "rev-vdW-DF2 force constants of an adsorbate by finite differences in our DFT code, 2 runs (114 atoms): 538 to 1,338 s each on 16 vCPUs (AMD EPYC, Intel Xeon)."]}